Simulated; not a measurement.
{"formula": "Cs2KYCl6", "space_group": "P2_1/c", "property": "Bader charges", "method": {"name": "r²SCAN+rVV10, with Bader's analysis of the density", "program": "our DFT code", "known_error": "In our tests on over 100 crystals, our DFT code's and VASP's mean charges of an element differed by 0.01 e in the median, and by about 0.3 e at most, in perchlorates, where our DFT code's match a calculation with all the electrons."}, "notes": ["A Bader charge is not an oxidation state: in a salt it's usually smaller, and in an alloy it also counts how the atoms share the space.", "Our own script averages the atoms' charges, and gives any maximum of the density on a bond between two like atoms of a non-metal or metalloid to those atoms.", "The remaining notes are on the crystal's structure and ground state.", "The gap of a halide in r²SCAN+rVV10 is typically 25 to 35% too narrow, by our tests."], "caution": "The crystal's structure or ground state is in some doubt; see the notes after the results.", "values": {"mean_charges_e": {"Cs": 0.88, "K": 0.85, "Y": 2.18, "Cl": -0.8}, "mean_basin_volumes_Å3": {"Cs": 40.5, "K": 19.8, "Y": 13.7, "Cl": 36.8}}, "structure": {"cell": {"a": 7.731, "b": 7.849, "c": 13.54, "beta": 124.96}, "sites": [["Cs", "4e", 0.2602, 0.0435, 0.7501], ["K", "2a", 0, 0, 0], ["Y", "2d", 0.5, 0, 0.5], ["Cl", "4e", 0.2096, 0.0063, 0.2665], ["Cl", "4e", 0.2542, 0.6911, 0.0301], ["Cl", "4e", 0.339, 0.2244, 0.0283]], "relaxed_in": "r²SCAN+rVV10", "starting_structure": "a calculated one from the Alexandria database"}, "ground_state": {"method": "r²SCAN+rVV10", "program": "our DFT code", "energy_above_hull_meV_per_atom": 2, "magnetic_order": "none"}, "notes_on_the_results": {"notes": ["The remaining notes are on the crystal's structure and ground state.", "Learned potentials relaxed some other structures of this formula and put them higher, and DFT didn't calculate them, so one may still be lower."]}, "run_times": {"this_property": ["Our DFT code, r²SCAN+rVV10 single point with Bader charges (20 atoms, 75 k-points): 20 s on 16 vCPUs (Intel Xeon)."]}}